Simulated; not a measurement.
{"formula": "Ti3C2P", "space_group": "P6_3/mmc", "property": "plasma frequency and Fermi velocity", "method": {"name": "r²SCAN", "program": "The DFT code and BoltzTraP2 26.3.1", "known_error": "In our tests on 28 metals, its plasma frequencies missed the measured ones by 13% in the median and were mostly too high, most of all in the magnets Fe and FeSn, at 1.7 and 2.6 times the measured."}, "notes": ["BoltzTraP2 interpolated the bands from 340 irreducible k-points. The sums over the Fermi surface are at 300 K, without spin–orbit coupling. The plasma frequency is Drude's, unscreened. All electrons are taken to have one mean free path λ, which isn't calculated. Correlations that make electrons heavier are left out."], "values": {"plasma_frequency_eV": 4.09, "rms_fermi_velocity_1e5_m_per_s": 4.45, "resistivity_times_mean_free_path_1e-16_ohm_m2": 13.5, "lowest_plasma_frequency_eV": 3.29, "highest_plasma_frequency_eV": 4.44, "resistivity_times_mean_free_path_along_best_axis_1e-16_ohm_m2": 11.3, "resistivity_times_mean_free_path_along_worst_axis_1e-16_ohm_m2": 21.7}, "structure": {"cell": {"a": 3.154, "c": 16.367}, "sites": [["Ti", "2a", 0, 0, 0], ["Ti", "4f", "1/3", "2/3", 0.1448], ["C", "4f", "1/3", "2/3", 0.5772], ["P", "2b", 0, 0, 0.25]], "relaxed_in": "r²SCAN", "starting_structure": "a calculated one, made by putting other elements into a structure from the Materials Project or the Crystallography Open Database and relaxing it with the learned potential PET-OMat"}, "ground_state": {"method": "r²SCAN", "program": "dft", "energy_above_hull_meV_per_atom": 1, "magnetic_order": "none"}, "notes_on_the_results": {"notes": ["The plasma frequency is 4.44 eV in the ab plane and 3.29 along c, with a root mean square of 4.09. On their own k-mesh, these sums have 0.38 states per eV and atom at the Fermi level.", "The resistivity times λ is 11.3 × 10⁻¹⁶ Ω m² in the ab plane and 21.7 along c, with a harmonic mean of 13.5."]}, "run_times": {"this_property": ["r²SCAN single point with band energies (12 atoms, 441 k-points, bands at 54 k-points): 13 s on 4 vCPUs (AMD EPYC).", "r²SCAN single point with band energies, 4 runs (12 atoms, 441 k-points): from 8 s (bands at 144 k-points) to 13 s (bands at 320 k-points) on 16 vCPUs (AMD EPYC), summing to 44 s.", "BoltzTraP2, band interpolation and Boltzmann transport, 3 runs (12 atoms, 8 bands): from 5 s (54 irreducible k-points) to 7 s (144 irreducible k-points) on 4 vCPUs (AMD EPYC), summing to 17 s.", "Together these used 14 vCPU-minutes."]}}